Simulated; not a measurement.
{"formula": "Cs3Bi2Br9", "space_group": "P-3m1", "property": "relaxed structure and ground state", "method": {"name": "r²SCAN", "program": "dft", "spin_orbit_shift_from": {"band gap": "r²SCAN+SOC", "formation energy": "r²SCAN+SOC"}, "in_general": "The crystal is relaxed with density functional theory in a plane-wave PAW code, using r²SCAN, a meta-GGA functional, with spin. DFT starts from a learned potential's guess (PET-MAD or PET-OMat) where that lies near the starting structure, and from the starting structure too where the guess goes far. A few collinear magnetic orders are tried wherever a moment survives, and the relaxation keeps the starting symmetry unless such an order lowers it. All this is at 0 K, for perfectly ordered crystals, without zero-point energy, spin–orbit coupling, a Hubbard U or long-range dispersion forces."}, "structure": {"cell": {"a": 8.039, "c": 9.939}, "sites": [["Cs", "1a", 0, 0, 0], ["Cs", "2d", "1/3", "2/3", 0.3369], ["Bi", "2d", "1/3", "2/3", 0.8102], ["Br", "3e", 0.5, 0, 0], ["Br", "6i", 0.1673, 0.8327, 0.6625]], "relaxed_in": "r²SCAN", "starting_structure": "a measured one from the Crystallography Open Database", "before_relaxation": {"space_group": "P-3m1", "cell": {"a": 7.972, "c": 9.867}, "sites": [["Cs", "1a", 0, 0, 0], ["Cs", "2d", "1/3", "2/3", 0.3331], ["Bi", "2d", "1/3", "2/3", 0.8082], ["Br", "3e", 0.5, 0, 0], ["Br", "6i", 0.1676, 0.8324, 0.6606]]}}, "values": {"volume_Å3_per_atom": 39.74, "density_g_per_cm3": 4.58, "formation_energy_eV_per_atom": -1.428, "cohesive_energy_eV_per_atom": 2.76, "band_gap_eV": 2.88, "least_direct_gap_eV": 2.88, "formation_energy_with_spin_orbit_eV_per_atom": -1.376, "band_gap_with_spin_orbit_eV": 1.98, "magnetic_order": "none"}, "measured": ["Measured at an unlisted temperature: a = 7.972 Å and c = 9.867 Å (Lazarini, Acta Crystallographica B 33, 2961, 1977; COD 2106376). The relaxed volume is 2.4% larger. In the measured cell, the relaxed fractional coordinates put every atom within 0.04 Å of its measured place."], "notes_on_the_results": {"notes": ["Relaxed Cs₃Bi₂Br₉: space group P-3m1, 14 atoms in the primitive cell, 39.74 Å³ per atom, 4.58 g/cm³", "Neighbours: Cs1 has 12 Br (6 at 4.02 and 6 at 4.08 Å) [CsBr₁₂ cuboctahedron]. Cs2 has 12 Br (3 at 3.98, 6 at 4.02 and 3 at 4.07 Å) [CsBr₁₂ cuboctahedron]. Bi has 6 Br (3 at 2.74 and 3 at 2.99 Å) [BiBr₆ octahedron, angles 84 to 94°]. Br1 has 2 Bi at 2.99 Å (180° apart) and 4 Cs (2 at 4.02 and 2 at 4.07 Å). Br2 has 1 Bi at 2.74 Å and 4 Cs (1 at 3.98, 2 at 4.02 and 1 at 4.08 Å).", "Formation energy: −1.428 eV per atom, from bcc Cs (space group Im-3m), rhombohedral Bi (space group R-3m) and solid Br₂ (space group Cmce).", "Magnetism: no moments survive from a start with parallel spins.", "Band gap (r²SCAN): 2.88 eV, direct, at Γ. The valence bands are as high at a point near k = (0.09, 0.07, 0), to within 0.01 eV. Here k is in the reciprocal axes of the conventional cell.", "Band gap in r²SCAN, with spin–orbit coupling: 1.98 eV, against 2.88 eV without it. With it the least direct gap is 2.11 eV.", "In r²SCAN the coupling raises the formation energy by 0.052 eV per atom, to −1.376."]}, "run_times": {"this_calculation": ["r²SCAN single point, 2 runs (14 atoms, 18 k-points): 8 s and 10 s (spin-polarised) on 4 vCPUs (AMD EPYC).", "r²SCAN relaxation (14 atoms, 18 k-points, 6 steps): 12 s on 4 vCPUs (AMD EPYC).", "r²SCAN relaxation (14 atoms, 100 k-points, 2 steps): 10 s on 16 vCPUs (Intel Xeon).", "r²SCAN single point with band energies (14 atoms, 18 k-points, bands at 50 k-points): 25 s on 16 vCPUs (AMD EPYC).", "r²SCAN single point with band energies, 3 runs (14 atoms, 18 k-points): from 6 s (bands at 5 k-points) to 10 s (bands at 21 k-points) on 4 vCPUs (AMD EPYC), summing to 26 s.", "r²SCAN+SOC single point with band energies, 2 runs (14 atoms, 18 k-points): 12 s (bands at 11 k-points) and 13 s (with a search for the band edges over many further k-points) on 16 vCPUs (AMD EPYC).", "Together these used 20 vCPU-minutes."]}}